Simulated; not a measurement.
{"material": "amorphous B₃₈C₃₁N₂₀H₁₁ at 3.148 g/cm³", "nominal_atomic_percent": {"B": 38.0, "C": 31.0, "H": 11.0, "N": 20.0}, "how_its_cells_were_made": "Learned potentials (NEPs) cooled 6 melts of about 109 atoms (starting temperature 4000 K) at 35 to 140 K/ps, at the stated density. Of several coolings of each, the amorphous one of lowest energy was annealed by the learned potential PET-MAD. The amorphous ones were 6 from NEP89. VASP, in r²SCAN+rVV10 without spin, then relaxed each glass's atoms at 0 K. Springs hindered gas molecules from forming while it was hot. The density is an input. So fast a quench leaves far more dangling bonds than a real film has, and the composition may really crystallise or unmix.", "cell": "Number 4 of 6. One cell's values scatter about the glass's.", "atoms_in_the_cell": {"B": 40, "C": 33, "H": 12, "N": 22}, "structure": {"method": "A learned potential's quench, last relaxed in r²SCAN+rVV10 by our DFT code.", "cubic_cell_side_angstrom": 8.463, "positions_angstrom": {"B": [[2.56, 4.4, 8.06], [0.25, 5.33, 1.0], [3.14, 3.03, 3.7], [1.73, 3.63, 5.98], [2.15, 0.85, 2.79], [0.59, 4.79, 5.1], [4.0, 0.75, 3.41], [0.98, 0.23, 6.74], [1.15, 2.85, 3.68], [2.39, 1.41, 5.27], [4.22, 7.44, 5.9], [0.38, 5.94, 7.67], [2.21, 2.7, 1.27], [0.41, 7.08, 4.65], [8.23, 0.66, 2.97], [3.71, 0.42, 0.81], [2.05, 7.03, 8.3], [5.88, 8.41, 2.13], [3.38, 7.15, 1.8], [4.55, 4.93, 3.07], [5.31, 2.41, 4.96], [3.3, 5.26, 4.99], [2.32, 7.54, 4.56], [4.53, 6.96, 3.65], [8.22, 1.18, 4.86], [6.73, 5.91, 4.19], [0.24, 3.1, 8.17], [5.82, 0.34, 8.16], [5.58, 2.08, 0.51], [5.29, 4.3, 0.38], [8.12, 6.96, 0.41], [5.8, 6.94, 5.76], [5.54, 8.36, 4.96], [7.07, 3.56, 6.12], [1.07, 7.21, 2.3], [7.03, 0.55, 6.47], [1.82, 5.22, 3.15], [7.22, 2.84, 3.3], [4.35, 3.36, 7.16], [0.82, 0.68, 0.8]], "C": [[1.68, 5.22, 1.62], [0.78, 8.08, 8.21], [6.38, 7.43, 7.97], [4.59, 6.23, 2.27], [4.41, 2.1, 7.91], [7.73, 2.45, 7.08], [4.15, 4.63, 7.95], [6.6, 4.95, 8.39], [3.44, 7.68, 8.19], [2.51, 0.92, 6.65], [1.8, 5.57, 7.37], [1.74, 3.18, 7.39], [6.72, 4.98, 6.87], [5.54, 5.51, 6.16], [7.02, 6.41, 2.67], [8.19, 6.6, 1.92], [4.7, 4.69, 5.37], [4.81, 0.88, 7.08], [3.65, 8.43, 6.91], [2.42, 1.94, 7.57], [6.41, 6.4, 0.39], [8.37, 1.32, 6.27], [5.68, 4.65, 4.16], [8.03, 5.9, 5.11], [6.96, 3.64, 1.89], [7.75, 6.13, 6.55], [6.52, 3.41, 4.53], [7.76, 4.18, 0.63], [5.59, 1.11, 5.78], [5.93, 6.72, 1.79], [3.13, 1.79, 0.33], [6.96, 7.4, 6.68], [6.89, 1.61, 8.07]], "H": [[0.28, 3.77, 5.79], [0.16, 2.42, 1.62], [4.35, 5.57, 7.41], [6.79, 4.61, 2.37], [1.61, 6.84, 6.31], [4.89, 2.54, 2.8], [7.14, 7.92, 4.22], [7.08, 1.44, 1.54], [7.66, 1.12, 0.18], [4.2, 6.91, 8.26], [8.4, 4.53, 3.19], [3.42, 4.29, 1.44]], "N": [[2.13, 2.74, 4.88], [6.98, 0.86, 2.34], [8.41, 2.03, 3.69], [5.12, 8.29, 3.58], [5.18, 0.65, 1.03], [3.58, 6.76, 4.78], [4.39, 2.18, 3.65], [1.33, 7.59, 5.71], [4.57, 3.37, 5.82], [3.29, 0.13, 2.19], [0.95, 0.24, 2.2], [8.08, 8.3, 4.21], [1.52, 6.71, 3.61], [2.12, 6.59, 1.31], [5.58, 3.3, 1.41], [3.18, 4.58, 3.59], [0.75, 2.19, 0.84], [2.48, 4.18, 1.07], [0.78, 4.3, 3.7], [2.61, 0.5, 4.2], [2.02, 5.08, 5.84], [2.2, 2.38, 2.7]]}}, "density": {"method": "It's an input.", "g_per_cm3": 3.15}, "pressure": {"method": "The static pressure at that density, in r²SCAN+rVV10 by our DFT code.", "known_error": "It was within 1.5 GPa of VASP's in 19 films. It depends on the quench, and isn't a prediction of a deposited film's stress.", "caution": "Some of these results are doubtful; see the notes after them.", "gpa": 38.4, "notes_on_the_results": {"caution": ["At this density the quenched network is strongly compressed, so the values below aren't those of a film that is free of stress."]}}, "thermal_conductivity": {"method": "Calculated by the harmonic theory of Allen and Feldman, in r²SCAN+rVV10 without spin, by our plane-wave PAW DFT code. That relaxed the cell's atoms again at its volume, to 0.003 eV/Å, and found its force constants by perturbation theory, at 500 eV and the k-point (¼, ¼, ¼). They were interpolated to 4×4×4 wavevectors, with the long-ranged forces of the Born charges. A mode's diffusivity sums its couplings to the others by the heat flux, and we gave that sum's delta function a Gaussian's standard deviation of 2.8 meV, which is four spacings of the lower half of the modes. The modes have Bose–Einstein statistics, and the structure is frozen at every temperature. Anharmonicity, the long free paths of sound waves, any electrons' heat and a film's interfaces are left out.", "known_error": "It failed its check, and can read far too low. For 17 films of silicon nitride, silicon and carbon at room temperature, it gave a median 0.7 of the measured value, and 0.4 to 1.0 for eight in ten. It told them apart no better than one constant does. Hydrogenated silicon came out at a third of the measured value, and a bulk diamond-like carbon at under a tenth. Three carbon films read 0.8 to 1.5 at room temperature, and 0.4 to 0.9 at 100 K.", "cautions": ["Some of these results are doubtful; see the notes after them."], "at_300_k_w_per_m_k": 2.1, "along_x_y_and_z_at_300_k_w_per_m_k": [1.84, 2.23, 2.23], "by_temperature_w_per_m_k": {"100 K": 0.452, "150 K": 0.891, "200 K": 1.34, "250 K": 1.75, "300 K": 2.1, "400 K": 2.62, "500 K": 2.97, "600 K": 3.2}, "notes_on_the_results": {"cautions": ["In this cell, halving or doubling the Gaussian changes the value at 300 K by 11%.", "In this cell, halving or doubling the Gaussian changes the value at 100 K by 35%."]}}, "dielectric_response": {"method": "Perturbation theory in r²SCAN+rVV10 by our DFT code, on a shifted 2×2×2 mesh, with the ions' part from the harmonic modes at Γ. One soft mode can dominate that part in a cell.", "known_error": "These weren't checked against measurements, and defect levels in a quenched cell's gap can inflate them. In 16 cells the electronic constant was a median 7% above that of a method in VASP, and the static one 11%.", "electronic_dielectric_constant": 7.62, "static_dielectric_constant": 12.7, "mean_born_charges_e": {"B": 1.64, "C": -0.71, "H": 0.22, "N": -2.05}}, "run_times": ["r²SCAN+rVV10 relaxation, perturbation theory with a field and Allen–Feldman sums in our DFT code (107 atoms): 343 s on 16 vCPUs (AMD EPYC)."]}